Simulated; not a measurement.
{"formula": "Hf2MnCo", "space_group": "Fm-3m", "property": "relaxed structure and formation energy", "method": {"name": "r²SCAN", "program": "our DFT code", "known_error": "On magnetic metals in our tests, it missed measured formation enthalpies by 0.08 eV per atom and volumes by 2% on average. Its competing phases and elements may have used any of our builds. Put on one zero, their energies agreed within 0.13 meV per atom in nine of ten, but about one magnetic run in fifty ended in another state."}, "notes": ["A learned potential took the relaxation's first steps, and DFT finished it. No distortion of lower symmetry was looked for, except any that an order of spins or orbitals brings, so the crystal may be unstable against one.", "The values with spin–orbit coupling rest on a further run, with no atom moved and the spins started along c. All the others leave it out. In our tests on six compounds, our DFT code and VASP differed by 0.01 eV per atom on average in the coupling's effect on the formation energy.", "The hull is built from a list of measured and predicted phases of these elements, in the same method. Most of those were relaxed by a learned potential and then loosely by DFT, which in a few left the potential's cell as it was.", "In our tests the cohesive energies of 22 transition metals missed by 0.4 eV per atom on average, and a compound carries its elements' errors in proportion.", "The states at the Fermi level are averaged over about 0.1 eV.", "The formation energy is relative to hcp Hf, antiferromagnetic δ-Mn (lower in r²SCAN than its usual form) and ferromagnetic fcc Co (lower in r²SCAN than its usual form).", "The relaxed crystal is itself among the listed phases, one from the Materials Project.", "r²SCAN puts the magnetic metals Cr, Fe and Co too low in energy beside many of their compounds, so one that has been made can seem unstable, most of all where that element is among its competing phases. In our tests, the formation energies of CoSb, Co₂P, Zr₂Co, HfCo₂, FeGe, FeSi and Cr₃Si lay about 0.1 to 0.2 eV per atom above measured ones, but those of Pt's alloys with Cr or Fe (CrPt₃, FePt, FePt₃ and Fe₃Pt) lay about as far below.", "r²SCAN can give a metal moments that are too large, or that the real one lacks, and can choose the wrong order."], "structure": {"cell": {"a": 6.289}, "sites": [["Hf", "8c", 0.25, 0.25, 0.25], ["Mn", "4a", 0, 0, 0], ["Co", "4b", 0.5, 0.5, 0.5]], "relaxed_in": "r²SCAN", "before_relaxation": {"source": "a calculated one from the Alexandria database", "space_group": "Fm-3m", "cell": {"a": 6.293}, "sites": [["Hf", "8c", 0.25, 0.25, 0.25], ["Mn", "4a", 0, 0, 0], ["Co", "4b", 0.5, 0.5, 0.5]]}}, "values": {"formation_energy_eV_per_atom": -0.193, "energy_above_hull_meV_per_atom": 85, "cohesive_energy_eV_per_atom": 5.36, "band_gap_eV": 0.0, "states_at_fermi_level_per_eV_per_atom": 0.35, "unenhanced_sommerfeld_coefficient_mJ_per_K2_per_mol_of_atoms": 0.82, "density_g_per_cm3": 12.58, "volume_Å3_per_atom": 15.54, "magnetic_order": "antiferromagnetic", "kind_of_order_is_decided_in_this_method": true, "net_moment_μB_per_formula_unit": 0.0, "formation_energy_with_spin_orbit_eV_per_atom": -0.205, "band_gap_with_spin_orbit_eV": 0.0, "states_at_fermi_level_with_spin_orbit_per_eV_per_atom": 0.34, "dimensions_of_bonding": 3, "is_polar": false, "nearest_neighbours_Å": {"Hf–Co": 2.72, "Hf–Mn": 2.72}, "neighbours": {"Hf": "4 Mn at 2.72 Å, 4 Co at 2.72 Å and 6 Hf at 3.14 Å", "Mn": "8 Hf at 2.72 Å and 6 Co at 3.14 Å", "Co": "8 Hf at 2.72 Å and 6 Mn at 3.14 Å"}, "lowest_mixture_of_other_formulas": [{"formula": "HfCo", "space_group": "Pm-3m", "share_of_atoms": 0.5, "formation_energy_eV_per_atom": -0.412, "structure_is_from": "the Materials Project"}, {"formula": "HfMn2", "space_group": "P6_3/mmc", "share_of_atoms": 0.375, "formation_energy_eV_per_atom": -0.192, "structure_is_from": "the Materials Project"}, {"formula": "Hf", "share_of_atoms": 0.125}], "energy_above_that_mixture_meV_per_atom": 85}, "notes_on_the_results": {"notes": ["Another structure of this formula, one from Alexandria in space group P4/mmm, lies 19 meV per atom below the crystal. That structure has a formation energy of −0.212 eV per atom and 15.6 Å³ per atom, and is listed with 4 atoms in its primitive cell. On its own mesh of k-points, that structure's gap is zero in r²SCAN."]}, "run_times": {"relaxation_and_ground_state": ["The learned potential PET-OMat, first guess at the structure, which DFT may not use (4 atoms): 9 s on 4 vCPUs (AMD EPYC).", "Our DFT code, r²SCAN single point, 12 runs: from 5 s (4 atoms, 8×8×8 k-mesh, light settings) to 36 s (8 atoms, 720 k-points, spin-polarised) on 4 vCPUs, summing to 3.7 min.", "Our DFT code, r²SCAN relaxation (4 atoms, 9×9×9 k-mesh, spin-polarised, 5 steps): 12 s on 4 vCPUs (AMD EPYC).", "Our DFT code, r²SCAN relaxation, 2 runs (spin-polarised): 11 s (4 atoms, 15×15×15 k-mesh, 4 steps) and 21 s (8 atoms, 720 k-points, 5 steps) on 16 vCPUs (AMD EPYC).", "Our DFT code, r²SCAN single point, 2 runs (4 atoms, spin-polarised, light settings): 9 s (8×8×8 k-mesh) and 19 s (432 k-points) on 4 vCPUs.", "Our DFT code, r²SCAN single point with band energies (8 atoms, 720 k-points, bands at 186 k-points, spin-polarised): 12 s on 16 vCPUs (AMD EPYC).", "Our DFT code, r²SCAN single point with density of states (8 atoms, 245 k-points, 1,960-point k-mesh for the density of states, spin-polarised): 23 s on 16 vCPUs (Intel Xeon).", "Our DFT code, r²SCAN+SOC single point with density of states (8 atoms, 245 k-points, 1,960-point k-mesh for the density of states): 39 s on 16 vCPUs (AMD EPYC).", "Together these used 46 vCPU-minutes."]}}